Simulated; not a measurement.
{"formula": "Sr2Cu3Ga2", "space_group": "C2/m", "property": "electric field gradients and quadrupole couplings", "method": {"name": "r²SCAN", "program": "dft", "known_error": "In our tests on 74 crystals, 83 quadrupole couplings of various elements lay typically 10% from the measured ones, and within 25% four times in five, though small ones can be far off."}, "notes": ["The gradients are for atoms at rest. Vzz is the tensor's principal value of largest size. A coupling is the size of eQVzz/h, for the isotope's tabulated quadrupole moment Q (Stone, IAEA, INDC(NDS)-0833, 2021). A site's number counts its element's sites in the structure's order."], "caution": "Some of these results are doubtful; see the notes after them.", "structure": {"cell": {"a": 11.492, "b": 4.08, "c": 7.242, "beta": 119.98}, "sites": [["Sr", "4i", 0.3703, 0, 0.2451], ["Cu", "2a", 0, 0, 0], ["Cu", "4i", 0.163, 0, 0.4146], ["Ga", "4i", 0.3617, 0, 0.789]], "relaxed_in": "r²SCAN", "starting_structure": "a calculated one from the Alexandria database"}, "values": {"sites": {"Sr": {"Vzz_1e21_V_per_m2": -7.99, "asymmetry": 0.96, "isotope": "87Sr", "quadrupole_coupling_size_MHz": 59.0, "highest_NQR_line_MHz": 9.05}, "Cu1": {"Vzz_1e21_V_per_m2": 4.03, "asymmetry": 0.93, "Vzz_axis": "at 79° to its shortest bond (to Ga)", "isotope": "63Cu", "quadrupole_coupling_size_MHz": 21.4, "highest_NQR_line_MHz": 12.2}, "Cu2": {"Vzz_1e21_V_per_m2": 3.84, "asymmetry": 0.21, "Vzz_axis": "at 69° to its shortest bond (to Ga)", "isotope": "63Cu", "quadrupole_coupling_size_MHz": 20.4, "highest_NQR_line_MHz": 10.3}, "Ga": {"Vzz_1e21_V_per_m2": -3.0, "asymmetry": 0.58, "isotope": "69Ga", "quadrupole_coupling_size_MHz": 12.4, "highest_NQR_line_MHz": 6.55}}}, "ground_state": {"method": "r²SCAN", "program": "dft", "energy_above_hull_meV_per_atom": 94, "magnetic_order": "none"}, "notes_on_the_results": {"notes": ["By Löwdin's projections, Cu1's d orbitals hold 9.72 electrons, and dxy + dx²−y² − (dxz + dyz)/2 − dz² is −0.07, with z along the axis of Vzz; Cu2's d orbitals hold 9.73 electrons, and dxy + dx²−y² − (dxz + dyz)/2 − dz² is −0.05, with z along the axis of Vzz. These counts move charge from anions to cations, so they compare only between sites with like neighbours, and to about 0.03 electron. A positive imbalance makes Vzz more positive, but uneven p orbitals, which aren't counted, often outweigh it.", "At Sr and Ga, a coarser mesh of k-points may change the gradient by up to a quarter, or by 0.04 × 10²¹ V/m² where it is small.", "Where the asymmetry is near 1, Vzz's sign and axis say little."]}, "run_times": {"this_property": ["r²SCAN single point with electric field gradients, 2 runs (7 atoms): 24 s (1,323 k-points) and 38 s (2,640 k-points) on 16 vCPUs (AMD EPYC).", "r²SCAN single point (7 atoms, 672 k-points): 17 s on 16 vCPUs (AMD EPYC).", "Together these used 21 vCPU-minutes."]}}